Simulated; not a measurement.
{"formula": "Sr4ZrTi3O12", "space_group": "P4/mmm", "property": "surface energy and band edges", "of": {"face": "(0 0 1)", "terminations": ["ZrO2, with SrO at 2.13 Å beneath it as cut", "SrO, with TiO2 at 1.91 Å, SrO at 3.85 Å, TiO2 at 5.78 Å, SrO at 7.71 Å and TiO2 at 9.65 Å beneath it as cut"]}, "method": {"name": "r²SCAN on a slab, with HSE06 for the band edges that are marked so", "program": "dft", "known_error": "In our tests on ten faces, ionisation energies were on average 0.4 eV off in HSE06 and 0.8 in r²SCAN, and up to 1.1 and 1.7 too low (MgO), and seven faces' affinities 0.3 and 0.4 eV off on average, and up to 0.9 and 1.2; the surface energy is untested."}, "notes": ["The band edges are the crystal's own, and leave out the face's states in the gap, which either side may hold.", "The cut breaks 25.2 Sr–O (2.93 Å) and 6.3 Zr–O (2.12 Å) bonds per nm², for the two new faces together.", "The slab's two sides differ, so its energy and stress are their means, and any pair of numbers is in the order of the terminations.", "The slab is bare and stoichiometric. A learned potential (PET-OMat) chose its cut and starting positions, from which r²SCAN relaxed it, with its middle held. A reconstruction may have been missed.", "The remaining notes are on the crystal's structure and ground state.", "The gap in r²SCAN is typically 20 to 30% too narrow, by our tests."], "caution": "Some of these results are doubtful; see the notes after them.", "values": {"mean_surface_energy_J_per_m2": 1.09, "ionisation_energy_eV": [5.0, 3.8], "electron_affinity_eV": [2.77, 1.57], "ionisation_energy_hse06_eV": [5.61, 4.47], "electron_affinity_hse06_eV": [2.3, 1.16], "filled_surface_states_above_valence_top_eV": 0.66, "empty_surface_states_below_conduction_bottom_eV": 0.25, "mean_tensile_surface_stress_averaged_over_directions_N_per_m": 1.5, "outer_atoms_move_out_from_slab_middle_A": [{"Zr": -0.1, "O": -0.1}, {"Sr": -0.2, "O": 0.02}]}, "structure": {"cell": {"a": 3.984, "c": 15.821}, "sites": [["Sr", "2g", 0, 0, 0.1355], ["Sr", "2g", 0, 0, 0.3783], ["Zr", "1c", 0.5, 0.5, 0], ["Ti", "1d", 0.5, 0.5, 0.5], ["Ti", "2h", 0.5, 0.5, 0.2552], ["O", "2e", 0, 0.5, 0.5], ["O", "2f", 0, 0.5, 0], ["O", "2h", 0.5, 0.5, 0.134], ["O", "2h", 0.5, 0.5, 0.3779], ["O", "4i", 0, 0.5, 0.2555]], "relaxed_in": "r²SCAN", "starting_structure": "a calculated one from the Materials Project", "slab": {"atoms": 40, "thickness_A": 31.6, "surface_cell": {"a": 3.98, "b": 3.98, "gamma": 90.0}}}, "ground_state": {"method": "r²SCAN", "program": "dft", "energy_above_hull_meV_per_atom": 34, "magnetic_order": "none"}, "notes_on_the_results": {"notes": ["Relaxed in a learned potential, the crystal itself gains a little by distorting, which may have lowered this surface energy by up to 0.06 J/m².", "Another cut of this face gives 1.23 J/m², as the mean of its two sides.", "The remaining notes are on the crystal's structure and ground state.", "Another structure of this formula, one from the Materials Project in space group Pmmm, lies 8 meV per atom below the crystal."]}, "run_times": {"this_property": ["The learned potential PET-OMat, first guess at the structure, which DFT may not use (20 atoms): 13 s on 4 vCPUs (AMD EPYC).", "The learned potential PET-OMat, screening and relaxations of candidate slabs, 3 runs (at most 128 atoms): from 2.0 min (1 face) to 13 min (14 faces) on 16 vCPUs (AMD EPYC), summing to 21 min.", "r²SCAN single point, 12 runs: from 16 s (20 atoms, 72 k-points) to 66 s (40 atoms, 36 k-points, cell with vacuum) on 4 vCPUs (Intel Xeon), summing to 7.3 min.", "r²SCAN single point, 10 runs: from 9 s (40 atoms, 42 k-points) to 2.8 min (200 atoms, 6 k-points, cell with vacuum) on 16 vCPUs (AMD EPYC), summing to 12 min.", "r²SCAN relaxation in a fixed cell, 2 runs (20 atoms, 25 k-points, cell with vacuum): 24 s (5 steps) and 27 s (6 steps) on 4 vCPUs (Intel Xeon).", "r²SCAN relaxation in a fixed cell, 8 runs (cell with vacuum): from 13 s (40 atoms, 25 k-points, 6 steps) to 3.8 min (200 atoms, 3 k-points, 13 steps) on 16 vCPUs, summing to 9.4 min.", "r²SCAN single point with band energies, 5 runs (cell with vacuum): from 19 s (40 atoms, 36 k-points, bands at 23 k-points) to 6.3 min (200 atoms, 6 k-points, bands at 17 k-points) on 16 vCPUs (AMD EPYC), summing to 11 min.", "r²SCAN single point with band energies (20 atoms, 36 k-points, bands at 1 k-point): 11 s on 4 vCPUs (Intel Xeon).", "HSE06 single point with band energies (20 atoms, 36 k-points, bands at 1 k-point): 8 s on 16 vCPUs (AMD EPYC).", "HSE06 single point, 3 runs (cell with vacuum): from 16 s (20 atoms, 16 k-points) to 84 s (60 atoms, 4 k-points) on 16 vCPUs (AMD EPYC), summing to 2.1 min.", "Together these used 15 vCPU-hours.", "These runs were for 5 cuts of its faces together."]}}